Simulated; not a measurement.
{"formula": "AlVO4", "space_group": "C222_1", "property": "infrared spectrum", "method": {"name": "r²SCAN, from the harmonic vibrations at Γ and the Born charges", "program": "dft", "known_error": "In our tests of r²SCAN on 200 measured infrared and Raman lines of 41 crystals, half of the frequencies were within 1.6% and nine in ten within 7%, soft ones worst, but no intensity was compared with a measurement."}, "notes": ["By symmetry, the optical modes are 8A, seen in Raman spectra alone; and 9B1 + 8B2 + 8B3, seen in both Raman and infrared spectra.", "Only a few kinds of bond are examined in naming a mode's motion, so it may also stretch others.", "The lines are at their harmonic, transverse frequencies, and a negative one is imaginary. Stability away from Γ wasn't calculated. Intensities are areas, averaged over directions and for a mole of the formula as it's written. A relative one has the largest as 100, and is null where symmetry forbids the line. Brackets give the direction of the field that is absorbed. Only the main shares of the kinetic energy are given.", "The remaining notes are on the crystal's structure and ground state.", "In our tests on thirteen oxides of pentavalent V, the gap in r²SCAN was from 13% narrower than the measured one to 30% wider, and more often wider."], "caution": "Some of these results are doubtful; see the notes after them.", "structure": {"cell": {"a": 7.933, "b": 7.932, "c": 7.922}, "sites": [["Al", "4a", 0.2389, 0, 0], ["V", "4b", 0, 0.2611, 0.25], ["O", "8c", 0.1115, 0.1377, 0.1153], ["O", "8c", 0.1344, 0.3848, 0.3618]], "relaxed_in": "r²SCAN", "starting_structure": "a calculated one from the Alexandria database"}, "values": {"infrared_active_lines": 25, "strongest_line_cm-1": 912, "its_intensity_km_per_mol": 1891, "total_intensity_km_per_mol": 6839, "highest_polar_longitudinal_frequency_cm-1": 1084, "lines": [{"frequency_cm-1": -22, "symmetry": "B1 (∥ c)", "relative_intensity": 0, "raman_active": true, "kinetic_energy": "O 100%"}, {"frequency_cm-1": 10, "symmetry": "B3 (∥ a)", "relative_intensity": 0, "raman_active": true, "kinetic_energy": "O 98%"}, {"frequency_cm-1": 15, "symmetry": "B1 (∥ c)", "relative_intensity": 0, "raman_active": true, "kinetic_energy": "O 71%, V 19%"}, {"frequency_cm-1": 18, "symmetry": "B2 (∥ b)", "relative_intensity": 0, "raman_active": true, "kinetic_energy": "O 99%"}, {"frequency_cm-1": 49, "symmetry": "A", "relative_intensity": null, "raman_active": true, "kinetic_energy": "O 70%, V 20%"}, {"frequency_cm-1": 185, "symmetry": "B3 (∥ a)", "relative_intensity": 0, "raman_active": true, "kinetic_energy": "O 100%"}, {"frequency_cm-1": 213, "symmetry": "B1 (∥ c)", "relative_intensity": 0, "raman_active": true, "kinetic_energy": "O 76%, V 21%"}, {"frequency_cm-1": 214, "symmetry": "A", "relative_intensity": null, "raman_active": true, "kinetic_energy": "O 78%, V 19%"}, {"frequency_cm-1": 244, "symmetry": "B3 (∥ a)", "relative_intensity": 0, "raman_active": true, "kinetic_energy": "O 73%, V 27%"}, {"frequency_cm-1": 270, "symmetry": "B2 (∥ b)", "relative_intensity": 0, "raman_active": true, "kinetic_energy": "O 100%"}, {"frequency_cm-1": 277, "symmetry": "B1 (∥ c)", "relative_intensity": 0, "raman_active": true, "kinetic_energy": "O 66%, Al 22%"}, {"frequency_cm-1": 278, "symmetry": "A", "relative_intensity": null, "raman_active": true, "kinetic_energy": "O 67%, Al 22%"}, {"frequency_cm-1": 312, "symmetry": "B2 (∥ b)", "relative_intensity": 0, "raman_active": true, "kinetic_energy": "O 88%"}, {"frequency_cm-1": 318, "symmetry": "A", "relative_intensity": null, "raman_active": true, "kinetic_energy": "O 100%"}, {"frequency_cm-1": 321, "symmetry": "A", "relative_intensity": null, "raman_active": true, "kinetic_energy": "O 99%"}, {"frequency_cm-1": 360, "symmetry": "B3 (∥ a)", "relative_intensity": 12, "raman_active": true, "kinetic_energy": "O 73%"}, {"frequency_cm-1": 362, "symmetry": "B1 (∥ c)", "relative_intensity": 11, "raman_active": true, "kinetic_energy": "O 74%"}, {"frequency_cm-1": 363, "symmetry": "B2 (∥ b)", "relative_intensity": 11, "raman_active": true, "kinetic_energy": "O 75%"}, {"frequency_cm-1": 424, "symmetry": "B3 (∥ a)", "relative_intensity": 0, "raman_active": true, "kinetic_energy": "V 54%, O 46%"}, {"frequency_cm-1": 484, "symmetry": "B2 (∥ b)", "relative_intensity": 0, "raman_active": true, "kinetic_energy": "Al 78%, O 21%"}, {"frequency_cm-1": 562, "symmetry": "B1 (∥ c)", "relative_intensity": 9, "raman_active": true, "kinetic_energy": "Al 64%, V 33%"}, {"frequency_cm-1": 563, "symmetry": "B2 (∥ b)", "relative_intensity": 9, "raman_active": true, "kinetic_energy": "Al 63%, V 32%"}, {"frequency_cm-1": 563, "symmetry": "B3 (∥ a)", "relative_intensity": 9, "raman_active": true, "kinetic_energy": "Al 63%, V 32%"}, {"frequency_cm-1": 575, "symmetry": "A", "relative_intensity": null, "raman_active": true, "kinetic_energy": "Al 63%, V 30%"}, {"frequency_cm-1": 575, "symmetry": "B1 (∥ c)", "relative_intensity": 0, "raman_active": true, "kinetic_energy": "Al 63%, V 30%"}, {"frequency_cm-1": 912, "symmetry": "B1 (∥ c)", "relative_intensity": 100, "raman_active": true, "kinetic_energy": "O 79%, V 19%", "motion": "stretches V–O and Al–O"}, {"frequency_cm-1": 912, "symmetry": "B3 (∥ a)", "relative_intensity": 100, "raman_active": true, "kinetic_energy": "O 79%, V 19%", "motion": "stretches V–O and Al–O"}, {"frequency_cm-1": 913, "symmetry": "B2 (∥ b)", "relative_intensity": 100, "raman_active": true, "kinetic_energy": "O 79%, V 19%", "motion": "stretches V–O and Al–O"}, {"frequency_cm-1": 916, "symmetry": "B1 (∥ c)", "relative_intensity": 0, "raman_active": true, "kinetic_energy": "O 78%, V 19%", "motion": "stretches V–O and Al–O"}, {"frequency_cm-1": 916, "symmetry": "A", "relative_intensity": null, "raman_active": true, "kinetic_energy": "O 78%, V 19%", "motion": "stretches V–O and Al–O"}, {"frequency_cm-1": 1052, "symmetry": "A", "relative_intensity": null, "raman_active": true, "kinetic_energy": "O 100%", "motion": "stretches V–O and Al–O"}, {"frequency_cm-1": 1077, "symmetry": "B3 (∥ a)", "relative_intensity": 0, "raman_active": true, "kinetic_energy": "O 82%, V 18%", "motion": "stretches V–O"}, {"frequency_cm-1": 1081, "symmetry": "B2 (∥ b)", "relative_intensity": 0, "raman_active": true, "kinetic_energy": "O 89%", "motion": "stretches Al–O and V–O"}]}, "ground_state": {"method": "r²SCAN", "program": "dft", "energy_above_hull_meV_per_atom": 40, "magnetic_order": "none"}, "notes_on_the_results": {"notes": ["The second strongest line, at 913 cm⁻¹, is 100% as strong as the strongest, so a small error could make them change places.", "The Born charges, as means over directions and each element's atoms, are 3.81 for Al, 3.78 for V and −1.90 for O. A line's dipole needn't follow from the mean Born charges, since their principal values run from −4.13 to −0.78 for O.", "The lowest vibration at Γ, at 22i cm⁻¹, is too near zero to tell whether the crystal would distort.", "The remaining notes are on the crystal's structure and ground state.", "The crystal lies 40 meV per atom above another structure of this formula, one from the Materials Project in space group P-1."]}, "run_times": {"this_property": ["r²SCAN DFPT Γ-point phonons, permittivity and Born charges with their ground state (12 atoms, 32 k-points, further k-points of its own for the field's response): 20 s on 16 vCPUs (AMD EPYC)."]}}